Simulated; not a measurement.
{"formula": "LiU2O6", "space_group": "Pnn2", "property": "magnetic ordering temperature, exchange couplings and magnons", "method": {"name": "r²SCAN+U (U = 1 eV on uranium) fit to collinear orders' energies, with a classical Monte Carlo", "program": "The DFT code and UppASD 6.0.2", "known_error": "Our tests had too few crystals with such spins to give its error."}, "notes": ["These values belong to the calculated collinear order, which may well not be the real one, and another order would have others.", "The couplings are from the energies of collinear orders, with the relaxed crystal held. 17 runs were made, in cells of up to 36 atoms. The k-meshes have 18 to 36 points.", "The Curie–Weiss temperature is much rougher than an ordering temperature, and can have the wrong sign where couplings compete.", "With the same couplings, quantum spins S would have mean-field and Curie–Weiss temperatures (S + 1)/S times as large as these classical ones.", "With a U the couplings and magnons may still be too strong. Classical spins order too low, which can hide that in the temperature.", "An element's sites are numbered as they come in the structure.", "The remaining notes are on the crystal's structure and ground state.", "The ground state's moments on uranium are the spins alone, without the orbital moments that spin–orbit coupling brings. The real moments on uranium, and their order, may be quite different, or they may vanish.", "In our tests on UO₂, CeO₂ and CeF₃, the gap in r²SCAN+U was about 1 to 3 eV too narrow (against the measured gaps in Chen and Kaltsoyannis, J. Phys. Chem. C 126, 11426, 2022; Lukens et al., Chemical Science, 2023; and Itoh et al., Journal of Luminescence, 2009).", "With spin–orbit coupling a gap in r²SCAN+U is usually too narrow, so it needn't be nearer the real one than the gap without.", "r²SCAN+U can choose the wrong magnetic order, or give one to a crystal that really has none.", "With a U, an order of the f orbitals can distort a crystal far more than it really does."], "caution": "The crystal's structure or ground state is in some doubt; see the notes after the results.", "values": {"curie_temperature_K": null}, "structure": {"cell": {"a": 5.111, "b": 5.41, "c": 9.305}, "sites": [["Li", "2a", 0, 0, 0], ["U", "2b", 0, 0.5, 0.1805], ["U", "2b", 0, 0.5, 0.8129], ["O", "4c", 0.1803, 0.3396, 0.0016], ["O", "4c", 0.2285, 0.8162, 0.1713], ["O", "4c", 0.2394, 0.827, 0.8222]], "relaxed_in": "r²SCAN+U (U = 1 eV on uranium)", "starting_structure": "a calculated one from the Alexandria database"}, "ground_state": {"method": "r²SCAN+U", "program": "dft", "energy_above_hull_meV_per_atom": 69, "magnetic_order": "ferromagnetic", "kind_of_order_is_decided_in_this_method": false}, "notes_on_the_results": {"notes": ["Because of the f moments of U, none of the figures below is given as a value.", "They are fitted to E = −Σ J e·e over pairs of unit vectors, so a positive J favours parallel spins. There are 6 couplings, out to 9.3 Å, which take in those of longer bonds. The fit has no separate term for one bond within that reach, at 7.44 Å, so its coupling is either missing or taken in by others. The fit misses the energies by 0.00 meV per spin, where those energies span 0.29 meV per spin. The spins are U2 1.0 μB, by the orders' net moments. Spin–orbit coupling is left out, and the functional describes the f moments of U badly, so what follows may be far from the truth.", "The chief couplings in meV, each with the first atom's number of such neighbours: U2–U2 −0.04 (2 at 5.11 Å), +0.02 (2 at 5.41 Å), +0.06 (4 at 5.96 Å), 0.00 (4 at 5.96 Å), 0.00 (2 at 7.44 Å), 0.00 (2 at 9.30 Å).", "All of one atom's couplings add up to: U2 +0.20 meV.", "Cooled in UppASD, the model ends in another collinear order, 0.04 meV per spin below this order. That gain is 26.4% of the cooled state's energy. In that state the U2–U2 pairs at 5.11 Å that are parallel in this order have a mean cosine of −1.00, and the U2–U2 pairs at 5.96 Å that are parallel in this order have a mean cosine of 0.00.", "In a classical Monte Carlo (UppASD) the cooled state orders at 0.71 K, against 1.1 K in mean field. That state isn't the collinear order that was calculated. The Curie–Weiss temperature is +0.78 K for these classical spins.", "The remaining notes are on the crystal's structure and ground state.", "The crystal's relaxation began in space group Pnnm with 18 atoms in the primitive cell, and didn't keep that symmetry.", "The magnetic order is undecided, since the lowest states are too close to rank with confidence."]}, "run_times": {"this_property": ["r²SCAN+U single point, 14 runs (36 atoms, spin-polarised): from 48 s to 1.7 min (both of those: 24 k-points) on 16 vCPUs, summing to 17 min.", "r²SCAN+U single point, 3 runs (spin-polarised): from 62 s (18 atoms, 36 k-points) to 2.0 min (36 atoms, 18 k-points) on 4 vCPUs (AMD EPYC), summing to 4.4 min.", "UppASD, classical Heisenberg Monte Carlo temperature scan with the model's ground state (2 spins and 16 couplings per cell, supercells of some thousands of spins): 29 s on 16 vCPUs (AMD EPYC).", "Together these used 4.9 vCPU-hours."]}}